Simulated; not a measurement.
{"material": "amorphous Sb₂₁Ge₁₆Se₄₀S₂₃", "nominal_atomic_percent": {"Ge": 16.0, "S": 23.0, "Sb": 21.0, "Se": 40.0}, "how_its_cells_were_made": "A learned potential (a NEP) cooled 6 melts of about 100 atoms (starting temperature 1200 K) at 0.7 K/ps, under 0.3 GPa, and another, PET-MAD, annealed them. VASP, in r²SCAN+rVV10 without spin, then relaxed each glass's atoms and volume at 0 K. The melts were cooled under a load, which was chosen to bring six trial glasses near their measured densities. So fast a quench leaves more disorder than a real glass has, and the composition may really crystallise or unmix.", "cell": "Number 4 of 6. One cell's values scatter about the glass's.", "atoms_in_the_cell": {"Ge": 16, "S": 24, "Sb": 22, "Se": 41}, "structure": {"method": "A learned potential's quench, last relaxed in r²SCAN+rVV10 by our DFT code.", "cubic_cell_side_angstrom": 14.464, "positions_angstrom": {"Ge": [[0.15, 0.01, 12.51], [11.69, 2.06, 12.59], [7.14, 10.4, 12.28], [8.08, 6.06, 7.63], [13.57, 4.22, 5.23], [4.44, 10.4, 7.26], [12.24, 1.79, 6.59], [13.28, 8.36, 10.98], [6.88, 6.82, 2.05], [14.13, 9.5, 3.51], [4.74, 13.36, 7.58], [4.62, 4.53, 0.2], [6.18, 8.06, 5.34], [10.57, 9.41, 13.24], [12.02, 13.74, 6.49], [14.18, 14.34, 8.93]], "S": [[4.18, 9.08, 5.48], [1.44, 6.03, 10.14], [6.56, 9.01, 1.7], [6.35, 7.48, 7.51], [12.67, 1.55, 8.85], [4.99, 12.41, 3.9], [14.28, 2.11, 5.5], [8.51, 5.73, 9.8], [12.06, 4.19, 6.86], [5.35, 11.43, 13.13], [6.41, 8.31, 12.33], [14.03, 7.29, 12.78], [9.86, 7.07, 6.81], [6.23, 11.74, 7.07], [1.73, 0.84, 8.89], [6.62, 5.52, 0.27], [6.95, 13.98, 12.39], [2.44, 9.18, 12.47], [0.63, 3.2, 0.49], [11.87, 9.24, 0.6], [7.54, 2.28, 10.36], [13.83, 2.06, 12.01], [7.85, 9.49, 4.98], [8.81, 14.3, 0.65]], "Sb": [[9.45, 4.02, 4.89], [9.5, 3.47, 9.49], [9.56, 0.82, 2.81], [4.39, 3.3, 10.51], [10.28, 8.25, 8.98], [13.29, 7.71, 6.24], [0.98, 3.15, 8.48], [2.37, 10.67, 10.53], [4.55, 9.18, 13.76], [8.29, 1.55, 12.7], [4.99, 0.43, 3.93], [8.8, 9.37, 2.71], [7.32, 13.56, 10.01], [9.78, 11.38, 6.89], [2.55, 12.1, 3.75], [6.92, 12.92, 1.53], [2.51, 0.11, 0.65], [0.33, 10.94, 0.46], [3.28, 6.27, 8.45], [13.36, 2.14, 1.91], [1.71, 4.91, 1.88], [12.16, 6.87, 14.34]], "Se": [[4.3, 9.32, 9.38], [13.94, 13.92, 0.21], [1.73, 3.99, 10.95], [4.73, 13.63, 9.91], [4.99, 5.76, 10.35], [2.49, 0.02, 12.45], [7.78, 10.95, 10.12], [2.81, 5.97, 14.21], [11.82, 10.21, 11.4], [9.99, 7.16, 12.91], [0.49, 9.13, 9.46], [0.72, 5.88, 5.52], [2.76, 12.07, 7.08], [8.11, 2.98, 2.87], [10.43, 0.25, 11.86], [7.76, 13.7, 3.92], [11.81, 9.97, 7.75], [13.8, 12.99, 10.84], [4.98, 2.84, 13.08], [9.21, 6.81, 2.49], [14.07, 12.77, 7.18], [12.52, 4.39, 3.1], [3.37, 3.77, 7.6], [10.42, 13.47, 8.28], [12.22, 8.15, 3.87], [5.66, 6.17, 3.98], [7.51, 3.99, 6.72], [1.08, 8.72, 1.8], [13.7, 11.7, 2.69], [2.78, 11.93, 0.99], [10.71, 4.05, 11.77], [9.92, 1.65, 5.79], [2.22, 0.15, 3.86], [5.25, 0.36, 0.88], [11.13, 12.26, 4.84], [12.29, 6.74, 9.59], [5.18, 0.9, 6.59], [3.98, 3.61, 2.3], [8.92, 10.98, 13.8], [0.58, 9.57, 5.69], [11.31, 2.71, 0.41]]}}, "density": {"method": "The volume that VASP's r²SCAN+rVV10 gave after the learned potential's quench.", "known_error": "It was about 4% under the measured density in 32 chalcogenide glasses and films.", "g_per_cm3": 4.31}, "thermal_conductivity": {"method": "Calculated by the harmonic theory of Allen and Feldman, in r²SCAN+rVV10 without spin, by our plane-wave PAW DFT code. That relaxed the cell's atoms again at its volume, to 0.003 eV/Å, and found its force constants by perturbation theory, at 300 eV and Γ. They were interpolated to 4×4×4 wavevectors, with the long-ranged forces of the Born charges. A mode's diffusivity sums its couplings to the others by the heat flux, and we gave that sum's delta function a Gaussian's standard deviation of 0.43 meV, which is four spacings of the lower half of the modes. The modes have Bose–Einstein statistics, and the structure is frozen at every temperature. Anharmonicity, the long free paths of sound waves, any electrons' heat and a film's interfaces are left out.", "known_error": "It usually reads low, and it failed its check on changes. For about 35 chalcogenide glasses and films at room temperature, it gave a median of about 0.75 of the measured value, and 0.6 to 1.15 for eight in ten. Most bulk selenides read about 0.7, as did Ge₂Sb₂Te₅, the best-measured film, while one laboratory's films and two Te-rich glasses mostly read high. It followed the changes among bulk Ge–Ga–Se glasses, but among like tellurides it did worse than assuming none. Other temperatures are unchecked, and many such glasses soften or crystallise below 600 K.", "at_300_k_w_per_m_k": 0.147, "along_x_y_and_z_at_300_k_w_per_m_k": [0.14, 0.135, 0.166], "by_temperature_w_per_m_k": {"100 K": 0.13, "150 K": 0.139, "200 K": 0.143, "250 K": 0.146, "300 K": 0.147, "400 K": 0.148, "500 K": 0.149, "600 K": 0.149}}, "dielectric_response": {"method": "Perturbation theory in r²SCAN+rVV10 by our DFT code, on one shifted k-point, with the ions' part from the harmonic modes at Γ. One soft mode can dominate that part in a cell.", "known_error": "These weren't checked against measurements, and defect levels in a quenched cell's gap can inflate them. In 99 chalcogenide cells the electronic constant was a median 6% above that of a method in VASP, and the static one 9%.", "electronic_dielectric_constant": 7.12, "static_dielectric_constant": 13.6, "mean_born_charges_e": {"Ge": 2.61, "S": -1.72, "Sb": 2.88, "Se": -1.56}}, "run_times": ["r²SCAN+rVV10 relaxation, perturbation theory with a field and Allen–Feldman sums in our DFT code (103 atoms): 914 s on 16 vCPUs (AMD EPYC)."]}